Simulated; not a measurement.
{"formula": "C24H16Cu2FeI4N8", "space_group": "P-1", "property": "Bader charges", "method": {"name": "r²SCAN+rVV10, with Bader's analysis of the density", "program": "our DFT code", "known_error": "In our tests on over 100 crystals, our DFT code's and VASP's mean charges of an element differed by 0.01 e in the median, and by about 0.3 e at most, in perchlorates, where our DFT code's match a calculation with all the electrons."}, "notes": ["Sites are numbered by element in the order of the structure's list, and are given only where an element's atoms differ by 0.05 e or more.", "A Bader charge is not an oxidation state: in a salt it's usually smaller, and in an alloy it also counts how the atoms share the space.", "Our own script averages the atoms' charges, and gives any maximum of the density on a bond between two like atoms of a non-metal or metalloid to those atoms.", "The values leave out spin–orbit coupling.", "The remaining notes are on the crystal's structure and ground state.", "r²SCAN+rVV10 puts Cu's and Ag's filled d levels too high, so such a compound's gap is typically 0.6 to 1.1 eV too narrow, and can close."], "caution": "The crystal's structure or ground state is in some doubt; see the notes after the results.", "structure": {"cell": {"a": 7.878, "b": 8.448, "c": 10.18, "alpha": 91.17, "beta": 91.51, "gamma": 92.11}, "sites": [["Cu", "2i", 0.487, 0.7226, 0.8223], ["Fe", "1a", 0, 0, 0], ["C", "2i", 0.0186, 0.5608, 0.1961], ["C", "2i", 0.0287, 0.6818, 0.1067], ["C", "2i", 0.0365, 0.4071, 0.6783], ["C", "2i", 0.0592, 0.1355, 0.7405], ["C", "2i", 0.0754, 0.2523, 0.6471], ["C", "2i", 0.2889, 0.8212, 0.8732], ["C", "2i", 0.2935, 0.1823, 0.1465], ["C", "2i", 0.4197, 0.7176, 0.3635], ["C", "2i", 0.4427, 0.3728, 0.8661], ["C", "2i", 0.4363, 0.5596, 0.3291], ["C", "2i", 0.4622, 0.2127, 0.8404], ["C", "2i", 0.4681, 0.8349, 0.2773], ["N", "2i", 0.0096, 0.1681, 0.8633], ["N", "2i", 0.1762, 0.8902, 0.916], ["N", "2i", 0.172, 0.1173, 0.1003], ["N", "2i", 0.4948, 0.486, 0.784], ["H", "2i", 0.0542, 0.4421, 0.1684], ["H", "2i", 0.0491, 0.5007, 0.6078], ["H", "2i", 0.0703, 0.661, 0.0079], ["H", "2i", 0.0881, 0.0139, 0.7191], ["H", "2i", 0.3826, 0.4125, 0.9549], ["H", "2i", 0.3937, 0.4663, 0.3931], ["H", "2i", 0.4204, 0.126, 0.9106], ["H", "2i", 0.4541, 0.9595, 0.3001], ["I", "2i", 0.1602, 0.199, 0.4583], ["I", "2i", 0.3315, 0.7688, 0.552]], "relaxed_in": "r²SCAN+rVV10", "starting_structure": "a measured one from the Crystallography Open Database"}, "values": {"mean_charges_e": {"Cu": 0.65, "Fe": 1.4, "C": 0.25, "N": -1.37, "H": 0.1, "I": 0.15}, "charges_of_unlike_sites_e": {"C1": -0.02, "C2": 0.51, "C3": 0.0, "C4": 0.56, "C5": -0.25, "C6": 0.72, "C7": 0.72, "C8": -0.26, "C9": 0.51, "C10": 0.56, "C11": 0.0, "C12": 0.01, "N1": -1.27, "N2": -1.45, "N3": -1.44, "N4": -1.32}, "mean_basin_volumes_Å3": {"Cu": 14.4, "Fe": 7.8, "C": 11.2, "N": 14.9, "H": 5.8, "I": 39.7}}, "ground_state": {"method": "r²SCAN+rVV10", "program": "our DFT code", "energy_above_hull_meV_per_atom": 332, "magnetic_order": "none"}, "notes_on_the_results": {"notes": ["The remaining notes are on the crystal's structure and ground state.", "Its volume ends 10% smaller and its cell's a ends 6% shorter than in the measured structure from which it began. The calculation leaves out thermal and zero-point expansion.", "An atom of Fe has a shortest bond of 1.91 Å, against 2.17 in the starting structure. So it may have ended in a lower spin state than the real crystal's, and then the structure, moments and gap aren't the real one's."]}, "run_times": {"this_property": ["Our DFT code, r²SCAN+rVV10 single point with Bader charges (55 atoms, 60 k-points): 59 s on 16 vCPUs (AMD EPYC)."]}}